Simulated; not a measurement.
{"formula": "BiNiTaO6", "space_group": "P4_2nm", "property": "infrared spectrum", "method": {"name": "r²SCAN+U (U = 2.4 eV on Ni), from the harmonic vibrations at Γ and the Born charges, with those charges from Berry phases, and with the electronic permittivity in HSE06", "program": "dft", "known_error": "In our tests of r²SCAN on 200 measured infrared and Raman lines of 41 crystals, half of the frequencies were within 1.6% and nine in ten within 7%, soft ones worst, but no intensity was compared with a measurement; none of those tests was on a magnet."}, "notes": ["In our tests HSE06's electronic permittivity was 5% below the measured one in MnO, and 7 to 25% below PBEsol+U's in four oxides.", "By symmetry, the optical modes are 3B1 + 9B2, seen in Raman spectra alone; 8A1 + 14E, seen in both Raman and infrared spectra; and 3A2, seen in neither.", "Only a few kinds of bond are examined in naming a mode's motion, so it may also stretch others.", "The magnetic order has less symmetry than the atoms, and the modes are averaged over its domains, so any splitting that it causes is left out.", "The lines are at their harmonic, transverse frequencies. Stability away from Γ wasn't calculated. Intensities are areas, averaged over directions and for a mole of the formula as it's written. A relative one has the largest as 100, and is null where symmetry forbids the line. Brackets give the direction of the field that is absorbed. Only the main shares of the kinetic energy are given.", "r²SCAN can greatly overstate the polar distortion of a salt of Pb or Bi, and the frequencies and the static permittivity may then be well off.", "The values leave out spin–orbit coupling.", "The remaining notes are on the crystal's structure and ground state.", "In our tests on oxides of divalent Mn or Ni, the gap in r²SCAN with a U was mostly too narrow, by up to 1.8 eV.", "r²SCAN+U can choose the wrong magnetic order, or give one to a crystal that really has none."], "values": {"infrared_active_lines": 22, "strongest_line_cm-1": 344, "its_intensity_km_per_mol": 3097, "total_intensity_km_per_mol": 10160, "highest_polar_longitudinal_frequency_cm-1": 787, "lines": [{"frequency_cm-1": 54, "symmetry": "E (⊥ c)", "relative_intensity": 0, "raman_active": true, "kinetic_energy": "Bi 50%, Ta 47%"}, {"frequency_cm-1": 114, "symmetry": "B1", "relative_intensity": null, "raman_active": true, "kinetic_energy": "O 100%"}, {"frequency_cm-1": 126, "symmetry": "B2", "relative_intensity": null, "raman_active": true, "kinetic_energy": "Bi 51%, Ta 31%"}, {"frequency_cm-1": 130, "symmetry": "E (⊥ c)", "relative_intensity": 3, "raman_active": true, "kinetic_energy": "Ni 41%, Bi 24%, Ta 22%"}, {"frequency_cm-1": 160, "symmetry": "E (⊥ c)", "relative_intensity": 0, "raman_active": true, "kinetic_energy": "Bi 46%, Ta 36%, O 15%"}, {"frequency_cm-1": 179, "symmetry": "E (⊥ c)", "relative_intensity": 29, "raman_active": true, "kinetic_energy": "Ni 40%, O 29%, Ta 28%"}, {"frequency_cm-1": 184, "symmetry": "A2", "relative_intensity": null, "raman_active": false, "kinetic_energy": "O 100%"}, {"frequency_cm-1": 187, "symmetry": "B2", "relative_intensity": null, "raman_active": true, "kinetic_energy": "Ta 57%, Bi 30%"}, {"frequency_cm-1": 217, "symmetry": "A1 (∥ c)", "relative_intensity": 3, "raman_active": true, "kinetic_energy": "Ta 58%, Bi 39%"}, {"frequency_cm-1": 220, "symmetry": "E (⊥ c)", "relative_intensity": 20, "raman_active": true, "kinetic_energy": "O 60%, Ni 35%"}, {"frequency_cm-1": 224, "symmetry": "A2", "relative_intensity": null, "raman_active": false, "kinetic_energy": "O 100%"}, {"frequency_cm-1": 230, "symmetry": "E (⊥ c)", "relative_intensity": 2, "raman_active": true, "kinetic_energy": "Ni 52%, Ta 23%, Bi 18%"}, {"frequency_cm-1": 246, "symmetry": "B2", "relative_intensity": null, "raman_active": true, "kinetic_energy": "Ni 80%"}, {"frequency_cm-1": 250, "symmetry": "A1 (∥ c)", "relative_intensity": 2, "raman_active": true, "kinetic_energy": "Ni 78%"}, {"frequency_cm-1": 254, "symmetry": "E (⊥ c)", "relative_intensity": 34, "raman_active": true, "kinetic_energy": "O 81%"}, {"frequency_cm-1": 275, "symmetry": "E (⊥ c)", "relative_intensity": 0, "raman_active": true, "kinetic_energy": "O 96%"}, {"frequency_cm-1": 300, "symmetry": "B1", "relative_intensity": null, "raman_active": true, "kinetic_energy": "O 100%"}, {"frequency_cm-1": 344, "symmetry": "A1 (∥ c)", "relative_intensity": 100, "raman_active": true, "kinetic_energy": "O 80%", "motion": "stretches Ni–O and Ta–O"}, {"frequency_cm-1": 355, "symmetry": "B1", "relative_intensity": null, "raman_active": true, "kinetic_energy": "O 100%"}, {"frequency_cm-1": 377, "symmetry": "A2", "relative_intensity": null, "raman_active": false, "kinetic_energy": "O 100%"}, {"frequency_cm-1": 390, "symmetry": "E (⊥ c)", "relative_intensity": 1, "raman_active": true, "kinetic_energy": "O 92%", "motion": "stretches Ni–O"}, {"frequency_cm-1": 436, "symmetry": "B2", "relative_intensity": null, "raman_active": true, "kinetic_energy": "O 94%", "motion": "stretches Ni–O"}, {"frequency_cm-1": 438, "symmetry": "E (⊥ c)", "relative_intensity": 0, "raman_active": true, "kinetic_energy": "O 98%", "motion": "stretches Ta–O"}, {"frequency_cm-1": 447, "symmetry": "E (⊥ c)", "relative_intensity": 17, "raman_active": true, "kinetic_energy": "O 97%", "motion": "stretches Ni–O and Ta–O"}, {"frequency_cm-1": 457, "symmetry": "A1 (∥ c)", "relative_intensity": 0, "raman_active": true, "kinetic_energy": "O 98%", "motion": "stretches Ni–O"}, {"frequency_cm-1": 490, "symmetry": "E (⊥ c)", "relative_intensity": 45, "raman_active": true, "kinetic_energy": "O 95%", "motion": "stretches Ni–O"}, {"frequency_cm-1": 492, "symmetry": "B2", "relative_intensity": null, "raman_active": true, "kinetic_energy": "O 96%", "motion": "stretches Ni–O"}, {"frequency_cm-1": 520, "symmetry": "E (⊥ c)", "relative_intensity": 16, "raman_active": true, "kinetic_energy": "O 98%", "motion": "stretches Ta–O"}, {"frequency_cm-1": 532, "symmetry": "A1 (∥ c)", "relative_intensity": 7, "raman_active": true, "kinetic_energy": "O 100%"}, {"frequency_cm-1": 587, "symmetry": "A1 (∥ c)", "relative_intensity": 5, "raman_active": true, "kinetic_energy": "O 99%", "motion": "stretches Ni–O and Ta–O"}, {"frequency_cm-1": 587, "symmetry": "B2", "relative_intensity": null, "raman_active": true, "kinetic_energy": "O 93%"}, {"frequency_cm-1": 606, "symmetry": "E (⊥ c)", "relative_intensity": 42, "raman_active": true, "kinetic_energy": "O 98%", "motion": "stretches Ta–O"}, {"frequency_cm-1": 621, "symmetry": "B2", "relative_intensity": null, "raman_active": true, "kinetic_energy": "O 100%", "motion": "stretches Ta–O"}, {"frequency_cm-1": 626, "symmetry": "A1 (∥ c)", "relative_intensity": 0, "raman_active": true, "kinetic_energy": "O 100%", "motion": "stretches Ta–O"}, {"frequency_cm-1": 637, "symmetry": "B2", "relative_intensity": null, "raman_active": true, "kinetic_energy": "O 92%", "motion": "stretches Ta–O"}, {"frequency_cm-1": 782, "symmetry": "A1 (∥ c)", "relative_intensity": 1, "raman_active": true, "kinetic_energy": "O 100%", "motion": "stretches Ta–O"}, {"frequency_cm-1": 795, "symmetry": "B2", "relative_intensity": null, "raman_active": true, "kinetic_energy": "O 99%", "motion": "stretches Ta–O"}]}, "structure": {"cell": {"a": 4.785, "c": 9.419}, "sites": [["Bi", "2a", 0, 0, 0], ["Ni", "2a", 0, 0, 0.3305], ["Ta", "2a", 0, 0, 0.6623], ["O", "4c", 0.1908, 0.1908, 0.5063], ["O", "4c", 0.1938, 0.1938, 0.8244], ["O", "4c", 0.2036, 0.2036, 0.1674]], "relaxed_in": "r²SCAN+U (U = 2.4 eV on Ni)", "starting_structure": "a calculated one from the Alexandria database"}, "ground_state": {"method": "r²SCAN+U", "program": "dft", "energy_above_hull_meV_per_atom": 60, "magnetic_order": "antiferromagnetic"}, "notes_on_the_results": {"notes": ["The Born charges, as means over directions and each element's atoms, are 5.27 for Bi, 2.19 for Ni, 7.47 for Ta and −2.49 for O. A line's dipole needn't follow from the mean Born charges, since their principal values run from 1.65 to 2.54 for Ni and from −4.46 to −1.27 for O."]}, "run_times": {"this_property": ["r²SCAN+U finite-difference Γ-point phonons with their ground state (36 atoms, 32 k-points, spin-polarised): 94 min on 16 vCPUs (Intel Xeon).", "r²SCAN+U single point with Berry-phase polarisation, 55 runs (36 atoms, 54 k-points, spin-polarised): 29 s to 2.1 min each on 16 vCPUs, summing to 66 min.", "HSE06 single point (36 atoms, 12 k-points, spin-polarised): 3.4 min on 16 vCPUs (Intel Xeon).", "HSE06 DFPT permittivity and Born charges with their ground state (36 atoms, 12 k-points, further k-points of its own for the field's response, spin-polarised): 13 min on 32 vCPUs (AMD EPYC).", "Together these used 50 vCPU-hours."]}}